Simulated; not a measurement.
{"formula": "BaPb2MnSe4", "space_group": "Cmcm", "property": "relaxed structure and formation energy", "method": {"name": "r²SCAN+rVV10", "program": "dft"}, "notes": ["A learned potential took the relaxation's first steps, and DFT finished it. No distortion of lower symmetry was looked for, except any that an order of spins or orbitals brings, so the crystal may be unstable against one.", "The values with spin–orbit coupling rest on a further run, with no atom moved and the spins started along c. All the others leave it out. In our tests on four compounds of Pb, formation energies lay 0.12 eV per atom below measured enthalpies on average without the coupling, and 0.03 below with it.", "The hull is built from a list of measured and predicted phases of these elements, in the same method. Most of those were relaxed by a learned potential and then loosely by DFT, which in a few left the potential's cell as it was.", "In our tests the cohesive energies of 22 transition metals missed by 0.4 eV per atom on average, and a compound carries its elements' errors in proportion.", "Without spin–orbit coupling, which lowers free atoms of Tl, Pb, Bi and Po, the cohesive energy is too high.", "A label such as Se1 counts that element's sites, in the structure's order.", "The formation energy is relative to bcc Ba, fcc Pb, antiferromagnetic δ-Mn (lower in r²SCAN+rVV10 than its usual form) and trigonal Se.", "Our list of phases has no other structure of this formula, so none was compared.", "Its gap is called direct or indirect in the zone of the magnetic cell, which is twice as large as the crystal's primitive cell and folds its bands.", "Without spin–orbit coupling, the gap in r²SCAN+rVV10 of a compound of Pb, Bi or Po can be far wider than the real one, as it is in PbTe and Bi₂Te₃.", "With spin–orbit coupling a gap in r²SCAN+rVV10 is usually too narrow, so it needn't be nearer the real one than the gap without.", "r²SCAN+rVV10 can choose the wrong magnetic order, or give one to a crystal that really has none."], "caution": "Some of these results are doubtful; see the notes after them.", "values": {"formation_energy_eV_per_atom": -1.13, "energy_above_hull_meV_per_atom": 49, "cohesive_energy_eV_per_atom": 3.97, "band_gap_eV": 1.3, "gap_is_direct": true, "least_direct_gap_eV": 1.3, "density_g_per_cm3": 6.52, "volume_Å3_per_atom": 29.35, "magnetic_order": "antiferromagnetic", "kind_of_order_is_decided_in_this_method": true, "net_moment_μB_per_formula_unit": 0.0, "formation_energy_with_spin_orbit_eV_per_atom": -1.075, "band_gap_with_spin_orbit_eV": 0.77, "dimensions_of_bonding": 3, "is_polar": false, "nearest_neighbours_Å": {"Mn–Se": 2.5, "Pb–Se": 2.97, "Ba–Se": 3.32}, "neighbours": {"Ba": "8 Se (6 at 3.32 and 2 at 4.09 Å) and 3 Mn (1 at 3.90 and 2 at 3.97 Å) [1 more Se at 4.71 Å]", "Pb": "6 Se at 2.97 to 3.18 Å [PbSe₆ octahedron, angles 82 to 94°]", "Mn": "4 Se (2 at 2.50 and 2 at 2.56 Å) [MnSe₄ tetrahedron, angles 97 to 115°]", "Se1": "4 Pb at 2.97 Å and 2 Ba at 4.09 Å", "Se2": "2 Mn at 2.56 Å (115° apart), 2 Pb at 3.17 Å and 2 Ba at 3.32 Å", "Se3": "1 Mn at 2.50 Å, 3 Pb (1 at 2.98 and 2 at 3.18 Å) and 2 Ba at 3.32 Å"}, "shortest_distances_of_other_pairs_Å": {"Pb–Mn": 3.72}, "lowest_mixture_of_other_formulas": [{"formula": "PbSe", "space_group": "Fm-3m", "share_of_atoms": 0.5, "formation_energy_eV_per_atom": -0.669, "structure_is_from": "the Materials Project"}, {"formula": "Ba2MnSe3", "space_group": "Pnma", "share_of_atoms": 0.375, "formation_energy_eV_per_atom": -1.942, "structure_is_from": "the Materials Project"}, {"formula": "MnSe", "space_group": "P6_3/mmc", "share_of_atoms": 0.125, "formation_energy_eV_per_atom": -0.93, "structure_is_from": "the Materials Project"}], "energy_above_that_mixture_meV_per_atom": 49}, "structure": {"cell": {"a": 4.312, "b": 14.473, "c": 15.049}, "sites": [["Ba", "4c", 0, 0.111, 0.25], ["Pb", "8f", 0, 0.3683, 0.0499], ["Mn", "4c", 0, 0.8413, 0.25], ["Se", "4a", 0, 0, 0], ["Se", "4c", 0, 0.4362, 0.25], ["Se", "8f", 0, 0.2726, 0.6252]], "relaxed_in": "r²SCAN+rVV10", "before_relaxation": {"source": "a calculated one from the Alexandria database", "space_group": "Cmcm", "cell": {"a": 4.369, "b": 14.61, "c": 15.222}, "sites": [["Ba", "4c", 0, 0.1116, 0.25], ["Pb", "8f", 0, 0.369, 0.0511], ["Mn", "4c", 0, 0.84, 0.25], ["Se", "4a", 0, 0, 0], ["Se", "4c", 0, 0.4354, 0.25], ["Se", "8f", 0, 0.2715, 0.6256]]}}, "notes_on_the_results": {"notes": ["Through its 8 Se, Ba shares faces with 2 Ba, edges with 10 Pb and 3 Mn, and corners with 2 Ba, 4 Pb and 2 Mn. Through its 6 Se, Pb shares edges with 5 Ba, 5 Pb and 2 Mn, and corners with 2 Ba, 3 Pb (Pb–Se–Pb 144 to 180°) and 1 Mn. Through its 4 Se, Mn shares edges with 3 Ba and 4 Pb, and corners with 2 Ba, 2 Pb and 2 Mn (Mn–Se–Mn 115°).", "Its band edges weren't searched for again with spin–orbit coupling, so its gap with that may be too wide."], "on_the_method": {"known_error": "On compounds with a large volume per atom in our tests, it missed measured formation enthalpies by 0.06 eV per atom and volumes by 1.7% on average. Its competing phases and elements may have used any of our builds. Put on one zero, their energies agreed within 0.13 meV per atom in nine of ten, but about one magnetic run in fifty ended in another state."}}, "run_times": {"relaxation_and_ground_state": ["The learned potential PET-OMat, first guess at the structure, which DFT may not use (16 atoms): 9 s on 4 vCPUs (AMD EPYC).", "r²SCAN+rVV10 single point, 7 runs (spin-polarised): from 9 s (16 atoms, 12 k-points, light settings) to 15 s (32 atoms, 6 k-points, light settings) on 4 vCPUs (AMD EPYC), summing to 85 s.", "r²SCAN+rVV10 single point, 5 runs (spin-polarised): from 7 s (32 atoms, 12 k-points, light settings) to 21 s (32 atoms, 48 k-points) on 16 vCPUs, summing to 66 s.", "r²SCAN+rVV10 relaxation, 2 runs (spin-polarised): 15 s (32 atoms, 12 k-points, 4 steps) and 16 s (16 atoms, 24 k-points, 5 steps) on 16 vCPUs.", "r²SCAN+rVV10 single point with band energies, 3 runs (32 atoms, spin-polarised): from 38 s (8 k-points, bands at 11 k-points) to 1.8 min (48 k-points, bands at 50 k-points) on 16 vCPUs (Intel Xeon), summing to 3.5 min.", "r²SCAN+rVV10+SOC single point with band energies (32 atoms, 8 k-points, bands at 11 k-points): 1.8 min on 16 vCPUs (Intel Xeon).", "Together these used 1.9 vCPU-hours."]}}